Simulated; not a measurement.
{"formula": "LaCuMgFeO6", "space_group": "Pc", "property": "magnetic ordering temperature, exchange couplings and magnons", "method": {"name": "r²SCAN+U (U = 3 eV on Cu and 2.5 eV on Fe) fit to collinear orders' energies, with a classical Monte Carlo", "program": "The DFT code and UppASD 6.0.2", "known_error": "On oxides and fluorides with a U it was mostly too low, and came within a quarter of the measured ordering temperature for 7 of 9 in our first test but only 1 of 11 in a second, where it gave 0.1 to 2 times the measured one, and it was far too high for a ferromagnetic iodide."}, "notes": ["The couplings are from the energies of collinear orders, with the relaxed crystal held. 21 runs were made, in cells of up to 40 atoms. The k-meshes have 45 to 90 points.", "The magnons are from linear spin-wave theory without anisotropy.", "The Curie–Weiss temperature is much rougher than an ordering temperature, and can have the wrong sign where couplings compete.", "A coupling's neighbours are the number of such pairs that an atom of its first site has, on average.", "With the same couplings, quantum spins S would have mean-field and Curie–Weiss temperatures (S + 1)/S times as large as these classical ones.", "With a U the couplings and magnons may still be too strong. Classical spins order too low, which can hide that in the temperature.", "The remaining notes are on the crystal's structure and ground state.", "In our tests on oxides, the gap in r²SCAN with a U missed measured ones by 0.5 eV on average, and was about as often too wide as too narrow.", "r²SCAN+U can choose the wrong magnetic order, or give one to a crystal that really has none."], "caution": "Some of these results are doubtful; see the notes after them.", "values": {"neel_temperature_K": 49, "mean_field_temperature_K": 77, "curie_weiss_temperature_K": -0.71, "model_keeps_the_order": true, "magnon_bandwidth_meV": 15, "fastest_magnon_speed_km_per_s": 4.2, "slowest_magnon_speed_km_per_s": 1.7, "mean_spins_with_what_they_induce_μB": {"Fe": 4.0}, "chief_couplings": [{"pair": "Fe–Fe", "distance_Å": 5.14, "neighbours": 2, "spins": "opposed", "J_meV": -5.55}, {"pair": "Fe–Fe", "distance_Å": 5.31, "neighbours": 2, "spins": "parallel", "J_meV": 1.91}, {"pair": "Fe–Fe", "distance_Å": 5.37, "neighbours": 2, "spins": "opposed", "J_meV": -0.54}, {"pair": "Fe–Fe", "distance_Å": 5.52, "neighbours": 2, "spins": "parallel", "J_meV": 3.02}, {"pair": "Fe–Fe", "distance_Å": 7.39, "neighbours": 2, "spins": "opposed", "J_meV": 1.07}]}, "structure": {"cell": {"a": 5.143, "b": 5.309, "c": 9.453, "beta": 120.58}, "sites": [["La", "2a", 0, 0.2097, 0], ["Cu", "2a", 0.2459, 0.2439, 0.7507], ["Mg", "2a", 0.4321, 0.3075, 0.4881], ["Fe", "2a", 0.7248, 0.2604, 0.2486], ["O", "2a", 0.0445, 0.4775, 0.8132], ["O", "2a", 0.0978, 0.0453, 0.3038], ["O", "2a", 0.3949, 0.5008, 0.1833], ["O", "2a", 0.4608, 0.0467, 0.6779], ["O", "2a", 0.5896, 0.2958, 0.0316], ["O", "2a", 0.7957, 0.2382, 0.4566]], "relaxed_in": "r²SCAN+U (U = 3 eV on Cu and 2.5 eV on Fe)", "starting_structure": "a calculated one from the Alexandria database"}, "ground_state": {"method": "r²SCAN+U", "program": "dft", "energy_above_hull_meV_per_atom": 141, "magnetic_order": "antiferromagnetic"}, "notes_on_the_results": {"notes": ["They are fitted to E = −Σ J e·e over pairs of unit vectors, so a positive J favours parallel spins. There are 7 couplings, out to 7.4 Å, which take in those of longer bonds. Of the couplings, 2 are too small to tell from none, and taken as none. The fit has no separate term for one bond within that reach, at 7.39 Å, so its coupling is either missing or taken in by others. The fit misses the energies by 0.73 meV per spin, where those energies span 22 meV per spin. So large a misfit could hide weak couplings that matter, so the results are rough.", "All of one atom's couplings add up to: Fe +19.9 meV. In such a sum each counts as positive where it favours this order. In the model, parallel spins lie 10 meV per spin above this order, with the structure held.", "In the model this order is stable against every small turn, so no spiral, canting or other order lies lower."]}, "run_times": {"this_property": ["r²SCAN+U single point, 21 runs (spin-polarised): from 25 s (20 atoms, 90 k-points) to 92 s (40 atoms, 50 k-points) on 16 vCPUs, summing to 21 min.", "UppASD, classical Heisenberg Monte Carlo temperature scan with the model's ground state and spin waves (4 spins and 20 couplings per cell, supercells of some thousands of spins): 17 s on 16 vCPUs (AMD EPYC).", "Together these used 5.8 vCPU-hours."]}}